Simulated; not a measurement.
{"formula": "Ca2VO3", "space_group": "P-3m1", "property": "Bader charges", "method": {"name": "r²SCAN+U (U = 1 eV on V), with Bader's analysis of the density", "program": "our DFT code", "known_error": "In our tests on over 100 crystals, our DFT code's and VASP's mean charges of an element differed by 0.01 e in the median, and by about 0.3 e at most, in perchlorates, where our DFT code's match a calculation with all the electrons."}, "notes": ["A Bader charge is not an oxidation state: in a salt it's usually smaller, and in an alloy it also counts how the atoms share the space.", "Our own script averages the atoms' charges, and gives any maximum of the density on a bond between two like atoms of a non-metal or metalloid to those atoms.", "The remaining notes are on the crystal's structure and ground state.", "In our tests on oxides, the gap in r²SCAN with a U missed measured ones by 0.5 eV on average, and was about as often too wide as too narrow.", "r²SCAN+U can choose the wrong magnetic order, or give one to a crystal that really has none."], "caution": "The crystal's structure or ground state is in some doubt; see the notes after the results.", "structure": {"cell": {"a": 3.285, "c": 7.888}, "sites": [["Ca", "2d", "1/3", "2/3", 0.3215], ["V", "1a", 0, 0, 0], ["O", "1b", 0, 0, 0.5], ["O", "2d", "1/3", "2/3", 0.8547]], "relaxed_in": "r²SCAN+U (U = 1 eV on V)", "starting_structure": "a calculated one from the Open Quantum Materials Database"}, "values": {"mean_charges_e": {"Ca": 1.5, "V": 1.48, "O": -1.49}, "mean_basin_volumes_Å3": {"Ca": 11.1, "V": 10.5, "O": 13.7}}, "ground_state": {"method": "r²SCAN+U", "program": "our DFT code", "energy_above_hull_meV_per_atom": 27, "magnetic_order": "antiferromagnetic"}, "notes_on_the_results": {"notes": ["The remaining notes are on the crystal's structure and ground state.", "The lowest calculated mixture of competing phases rests on the fitted energy of V, with which that metal's compounds are usually off by 0.1 eV for each of its atoms, and seldom by over 0.3. Alloys and other metal-rich compounds of V are left out in r²SCAN+U, and one of them might lower the mixture.", "A non-collinear magnetic order, of which none was calculated, is likely to be lower.", "In its magnetic order, a distortion shifts atoms by up to 0.03 Å, which is averaged out in the structure that is given."]}, "run_times": {"this_property": ["Our DFT code, r²SCAN+U single point with Bader charges (24 atoms, 144 k-points, spin-polarised): 26 s on 16 vCPUs (AMD EPYC)."]}}